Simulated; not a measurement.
{"formula": "Pd3AuBi8", "space_group": "R-3", "property": "electric field gradients and quadrupole couplings", "method": {"name": "r²SCAN+rVV10", "program": "our DFT code", "known_error": "These runs use's own PAW data, which differ from the ground state's."}, "notes": ["Spin–orbit coupling is left out, which can move the gradients at and beside Au and Bi. In our tests it moved some heavy elements' by next to nothing, and Bi's in Bi₂Se₃ by over half."], "caution": "Some of these results are doubtful; see the notes after them.", "structure": {"cell": {"a": 9.572, "c": 11.803}, "sites": [["Pd", "9d", 0.5, 0, 0.5], ["Au", "3b", 0, 0, 0.5], ["Bi", "6c", 0, 0, 0.13], ["Bi", "18f", 0.008, 0.26, 0.6264]], "relaxed_in": "r²SCAN+rVV10", "starting_structure": "a calculated one, made by putting other elements into a structure from the Materials Project or the Crystallography Open Database and relaxing it with the learned potential PET-OMat"}, "values": {"sites": {"Pd": {"Vzz_1e21_V_per_m2": -0.83, "asymmetry": 0.28, "isotope": "105Pd", "quadrupole_coupling_size_MHz": 13.3, "highest_NQR_line_MHz": 3.93}, "Au": {"Vzz_1e21_V_per_m2": 0.56, "asymmetry": 0.0, "isotope": "197Au", "quadrupole_coupling_size_MHz": 7.47, "highest_NQR_line_MHz": 3.74}, "Bi1": {"Vzz_1e21_V_per_m2": 9.69, "asymmetry": 0.0, "Vzz_axis": "along c (towards a neighbouring Bi)", "isotope": "209Bi", "quadrupole_coupling_size_MHz": 98.9, "highest_NQR_line_MHz": 16.5}, "Bi2": {"Vzz_1e21_V_per_m2": -15.0, "asymmetry": 0.68, "Vzz_axis": "at 27° to its shortest bond (to Pd)", "isotope": "209Bi", "quadrupole_coupling_size_MHz": 153, "highest_NQR_line_MHz": 24.5}}}, "ground_state": {"method": "r²SCAN+rVV10", "program": "our DFT code", "energy_above_hull_meV_per_atom": 18, "magnetic_order": "none"}, "notes_on_the_results": {"notes": ["The gradients are for atoms at rest. Vzz is the tensor's principal value of largest size. A coupling is the size of eQVzz/h, for the isotope's tabulated quadrupole moment Q (Stone, IAEA, INDC(NDS)-0833, 2021, and for Bi arXiv:2503.19488). A site's number counts its element's sites in the structure's order.", "By Löwdin's projections in our DFT code, Bi1's p orbital along the axis of Vzz holds 0.99 electrons, and the two across it 1.09 each on average; Bi2's p orbital along the axis of Vzz holds 1.10 electrons, and the two across it 1.04 each on average. These counts move charge from anions to cations, so they compare only between sites with like neighbours, and to about 0.03 electron. In our tests an imbalance of under 0.2 electron followed the gradient poorly.", "The gradient at Pd is what is left of large parts that cancel. In our repeats of gradients over 0.3 × 10²¹ V/m² that passed our other checks, our DFT code's and VASP's sizes differed by over a quarter at 3 of 36 sites of Pd.", "The gradient at Au is less sure than the known error says. Those of linear gold(I) were 11 to 38% too small, and those of square-planar gold(III) up to 1.9 mm/s off, most of all where the measured one is near zero.", "At Pd and Au, a coarser mesh of k-points may change the gradient by up to a quarter, or by 0.04 × 10²¹ V/m² where it is small."]}, "run_times": {"this_property": ["Our DFT code, r²SCAN+rVV10 single point with electric field gradients (12 atoms, 648 k-points): 85 s on 4 vCPUs (Intel Xeon).", "Our DFT code, r²SCAN+rVV10 single point with electric field gradients on a coarser k-mesh as a check (12 atoms, 320 k-points): 60 s on 4 vCPUs (Intel Xeon).", "Our DFT code, r²SCAN+rVV10 single point (12 atoms, 320 k-points): 16 s on 16 vCPUs (AMD EPYC).", "Together these used 14 vCPU-minutes."]}}